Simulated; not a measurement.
{"formula": "TbSb2", "space_group": "Cmce", "property": "orbital make-up of the electronic states", "method": {"name": "r²SCAN+rVV10, with Löwdin's projections of the states", "program": "our DFT code", "known_error": "In our tests on 61 crystals, our DFT code and VASP agreed within 0.05 eV on a centre and 1 point on a share nine times in ten, but another choice of orbitals often changes a share by 10 to 60% of itself, and typically moves a centre by 0.1 eV, or by 0.3 for an early metal's d and 0.7 for a metal's p."}, "notes": ["Our DFT code projects the states on free atoms' orbitals, made orthogonal by Löwdin's method, and our own script averages over energy, so counts and shares are approximate.", "A shell's centre is the mean energy of the middle 80% of its filled states, over all its element's atoms, and its marks are the means around their 10% and 90% points. Its count includes its share of the bonds, so a formally empty shell has one too.", "Energies are from the Fermi level, and states are counted down to −17 eV. A shell may have gaps between its marks, so its centre is a mean and needn't be a level. Weight in a distant band can pull a mark far out, and the centre too.", "Densities of states are of both spins, and are converged to about 5%, except beside narrow peaks and in dips. Those at the Fermi level are averaged over about 0.1 eV, so beside a steep edge they take in its tail.", "The rest of the states lies in shells that aren't named, such as most elements' outer s, or in no orbital, as between the atoms. Most metals' empty p shells aren't projected on, so their neighbours' counts and shares take in part of that weight.", "The d shell of Tb is wide enough to take in part of the neighbours' states, so its weight in the filled states and at the Fermi level can be too high.", "These states are calculated without spin–orbit coupling, which would split Sb 5p.", "The remaining notes are on the crystal's structure and ground state.", "Tb is calculated as trivalent, with its 4f electrons held in the core, so their moment and levels are left out. Its PAW file is pslibrary's, regenerated with an added f projector that was set by agreement with VASP.", "The ground state's values with spin–orbit coupling are our DFT code's without it, plus the changes that VASP finds in r²SCAN, since our DFT code can't add it with our PAW files that hold 4f electrons in the core."], "structure": {"cell": {"a": 6.14, "b": 5.994, "c": 17.933}, "sites": [["Tb", "8f", 0, 0.1458, 0.1107], ["Sb", "8e", 0.25, 0.3775, 0.25], ["Sb", "8f", 0, 0.1408, 0.4368]], "relaxed_in": "r²SCAN+rVV10", "starting_structure": "a calculated one from the Materials Project"}, "values": {"filled_shells": {"Tb 5d": {"electrons_per_atom": 2.2, "centre_eV": -2.49, "lower_mark_eV": null, "upper_mark_eV": -0.6}, "Sb 5s": {"electrons_per_atom": 1.6, "centre_eV": -9.2, "lower_mark_eV": -11.3, "upper_mark_eV": -5.2}, "Sb 5p": {"electrons_per_atom": 3.5, "centre_eV": -2.61, "lower_mark_eV": -6.1, "upper_mark_eV": -0.7}}, "states_at_the_fermi_level_per_eV_per_atom": 0.25, "mean_states_per_eV_per_atom_in_ranges_from_the_fermi_level": {"−1.5 to 0 eV": 0.64, "−0.3 to 0 eV": 0.28, "0 to 0.3 eV": 0.21, "0 to 1.5 eV": 0.3}, "shares_at_the_fermi_level_percent": {"Sb 5p": 70, "Tb 5d": 21, "Sb 5s": 6, "the rest": 3}, "states_at_the_fermi_level_per_eV_per_atom_of_its_element": {"Tb 5d": 0.15, "Sb 5s": 0.023, "Sb 5p": 0.26}}, "ground_state": {"method": "r²SCAN+rVV10", "program": "our DFT code", "energy_above_hull_meV_per_atom": 28, "magnetic_order_without_4f_moments": "none"}, "notes_on_the_results": {"notes": ["Part of Tb 5d lies far down, among the s bands, which pull its lower mark down to −8.3 eV, so that isn't given as a value.", "Within 1.5 eV of the Fermi level the density of states, per eV and atom and averaged over about 0.1 eV, is highest (1.02) at −1.05 eV. Within 1.5 eV of the Fermi level it is lowest (0.18) at +0.45 eV."]}, "run_times": {"this_property": ["Our DFT code, r²SCAN+rVV10 single point with density of states (12 atoms, 192 k-points, 900-point k-mesh for the density of states): 56 s on 16 vCPUs (AMD EPYC)."]}}